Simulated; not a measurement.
{"formula": "V2NiAl", "space_group": "P4/mmm", "property": "altermagnetism and spin splitting", "method": {"name": "r²SCAN", "program": "dft", "known_error": "Its classing of a given order agreed with a second analysis for all 137 antiferromagnets in our tests, so it is as sure as the calculated order and structure."}, "notes": ["In the calculated order, spins are opposed in all of the V–V pairs at 2.49 Å and in none at 3.52 Å. The real crystal's pattern can be another.", "The remaining notes are on the crystal's structure and ground state.", "r²SCAN can give a metal moments that are too large, or that the real one lacks, and can choose the wrong order."], "caution": "Some of these results are doubtful; see the notes after them.", "structure": {"cell": {"a": 3.516, "c": 4.176}, "sites": [["V", "2e", 0, 0.5, 0.5], ["Ni", "1a", 0, 0, 0], ["Al", "1c", 0.5, 0.5, 0]], "relaxed_in": "r²SCAN", "starting_structure": "a calculated one from the Alexandria database"}, "values": {"is_altermagnet": false, "largest_spin_moment_within_a_sphere_μB": 1.02, "best_other_order_less_best_altermagnet_meV_per_magnetic_atom": -2.7}, "ground_state": {"method": "r²SCAN", "program": "dft", "energy_above_hull_meV_per_atom": 72, "magnetic_order": "antiferromagnetic"}, "notes_on_the_results": {"notes": ["It isn't an altermagnet, since a translation takes one spin's atoms to the other's, which makes the two spins' bands the same at every k-point. Of the orders that were searched, the best altermagnet lies within 4 meV per V of it, which is too close to rank. That compares the best order of each sort on the structure and k-points of the search's rougher runs, and so leaves out what each gains by relaxing."]}}